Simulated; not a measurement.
{"formula": "Mg7PtGe2", "space_group": "P3m1", "property": "orbital make-up of the electronic states", "method": {"name": "r²SCAN, with Löwdin's projections of the states", "program": "our DFT code", "known_error": "In our tests on 61 crystals, our DFT code and VASP agreed within 0.05 eV on a centre and 1 point on a share nine times in ten, but another choice of orbitals often changes a share by 10 to 60% of itself, and typically moves a centre by 0.1 eV, or by 0.3 for an early metal's d and 0.7 for a metal's p."}, "notes": ["Our DFT code projects the states on free atoms' orbitals, made orthogonal by Löwdin's method, and our own script averages over energy, so counts and shares are approximate.", "A shell's centre is the mean energy of the middle 80% of its filled states, over all its element's atoms, and its marks are the means around their 10% and 90% points. Its count includes its share of the bonds, so a formally empty shell has one too.", "Energies are from the Fermi level, and states are counted down to −12 eV, or −17 for Ge 4s and Ge 4p. A shell may have gaps between its marks, so its centre is a mean and needn't be a level. Weight in a distant band can pull a mark far out, and the centre too.", "Densities of states are of both spins, and are converged to about 5%, except beside narrow peaks and in dips. Those at the Fermi level are averaged over about 0.1 eV, so beside a steep edge they take in its tail.", "These states are calculated without spin–orbit coupling, which would split Pt 5d."], "caution": "Some of these results are doubtful; see the notes after them.", "values": {"filled_shells": {"Pt 5d": {"electrons_per_atom": 9.5, "centre_eV": -3.47, "lower_mark_eV": -4.2, "upper_mark_eV": -2.6}, "Ge 4s": {"electrons_per_atom": 1.7, "centre_eV": -8.57, "lower_mark_eV": -9.5, "upper_mark_eV": -4.5}, "Ge 4p": {"electrons_per_atom": 4.5, "centre_eV": -2.4, "lower_mark_eV": -4.4, "upper_mark_eV": -0.7}}, "states_at_the_fermi_level_per_eV_per_atom": 0.21, "mean_states_per_eV_per_atom_in_ranges_from_the_fermi_level": {"−1.5 to 0 eV": 0.33, "−0.3 to 0 eV": 0.25, "0 to 0.3 eV": 0.2, "0 to 1.5 eV": 0.21}, "shares_at_the_fermi_level_percent": {"Ge 4p": 31, "Pt 5d": 4, "Ge 4s": 1, "the rest": 64}, "states_at_the_fermi_level_per_eV_per_atom_of_its_element": {"Pt 5d": 0.082, "Ge 4s": 0.013, "Ge 4p": 0.34}}, "structure": {"cell": {"a": 4.508, "c": 11.51}, "sites": [["Mg", "1a", 0, 0, 0], ["Mg", "1a", 0, 0, 0.2449], ["Mg", "1a", 0, 0, 0.5336], ["Mg", "1b", "1/3", "2/3", 0.36], ["Mg", "1b", "1/3", "2/3", 0.8661], ["Mg", "1c", "2/3", "1/3", 0.1289], ["Mg", "1c", "2/3", "1/3", 0.6942], ["Pt", "1b", "1/3", "2/3", 0.1156], ["Ge", "1a", 0, 0, 0.768], ["Ge", "1c", "2/3", "1/3", 0.4461]], "relaxed_in": "r²SCAN", "starting_structure": "a calculated one from the Alexandria database"}, "ground_state": {"method": "r²SCAN", "program": "our DFT code", "energy_above_hull_meV_per_atom": 68, "magnetic_order": "none"}, "notes_on_the_results": {"notes": ["Within 1.5 eV of the Fermi level the density of states, per eV and atom and averaged over about 0.1 eV, is highest (0.49) at the lower end of that range. Within 1.5 eV of the Fermi level it is lowest (0.18) at +0.75 eV.", "The rest of the states lies in shells that aren't named, such as most elements' outer s, or in no orbital, as between the atoms. At the Fermi level it is so large that the named shells are a poor description. Most metals' empty p shells aren't projected on, so their neighbours' counts and shares take in part of that weight."]}, "run_times": {"this_property": ["Our DFT code, r²SCAN single point with density of states (10 atoms, 243 k-points, 1,734-point k-mesh for the density of states): 26 s on 16 vCPUs (AMD EPYC)."]}}